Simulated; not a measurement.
{"formula": "AgIn2SbO6", "space_group": "R3", "property": "Raman spectrum", "method": {"name": "harmonic modes at Γ, from force constants, Born charges and Raman tensors by perturbation theory in r²SCAN, with Placzek's formula for a powder's areas at 532 nm and 300 K, off resonance", "program": "The DFT code, with our own scripts for the modes, their symmetries and their areas", "known_error": "In our tests on 40 insulators, half of 110 measured Raman lines were met within 1.4%, and nine in ten within 7%."}, "notes": ["Strongest means of largest area. Widths aren't calculated, and a narrow line may stand taller.", "Only a few kinds of bond are examined in naming a mode's motion, so it may also stretch others.", "Stability away from Γ wasn't calculated.", "The values leave out spin–orbit coupling.", "The remaining notes are on the crystal's structure and ground state.", "r²SCAN puts Cu's and Ag's filled d levels too high, so such a compound's gap is typically 0.8 to 1.5 eV too narrow, and can close."], "caution": "Some of these results are doubtful; see the notes after them.", "structure": {"cell": {"a": 5.526, "c": 14.791}, "sites": [["Ag", "3a", 0, 0, 0], ["In", "3a", 0, 0, 0.2295], ["In", "3a", 0, 0, 0.7444], ["Sb", "3a", 0, 0, 0.5409], ["O", "9b", 0.0205, 0.346, 0.1433], ["O", "9b", 0.0845, 0.7122, 0.2973]], "relaxed_in": "r²SCAN", "starting_structure": "a calculated one from the Alexandria database"}, "values": {"lines_allowed_by_symmetry": 18, "strongest_line_cm-1": null, "strongest_line_percent_of_area": null, "strongest_line_efficiency_1e-9_per_cm_per_sr": null, "total_efficiency_1e-9_per_cm_per_sr": null, "lines": [{"frequency_cm-1": 59, "symmetry": "A", "area_percent_of_strongest": null, "kinetic_energy_and_motion": "Ag 78%"}, {"frequency_cm-1": 117, "symmetry": "E", "area_percent_of_strongest": null, "kinetic_energy_and_motion": "Ag 74%, In 19%"}, {"frequency_cm-1": 128, "symmetry": "A", "area_percent_of_strongest": null, "kinetic_energy_and_motion": "In 74%, Sb 21%"}, {"frequency_cm-1": 165, "symmetry": "E", "area_percent_of_strongest": null, "kinetic_energy_and_motion": "In 80%"}, {"frequency_cm-1": 205, "symmetry": "A", "area_percent_of_strongest": null, "kinetic_energy_and_motion": "In 60%, O 32%"}, {"frequency_cm-1": 212, "symmetry": "E", "area_percent_of_strongest": null, "kinetic_energy_and_motion": "O 52%, In 28%, Sb 19%"}, {"frequency_cm-1": 252, "symmetry": "E", "area_percent_of_strongest": null, "kinetic_energy_and_motion": "O 61%, In 21%, Sb 16%"}, {"frequency_cm-1": 319, "symmetry": "A", "area_percent_of_strongest": null, "kinetic_energy_and_motion": "O 65%, Sb 24%"}, {"frequency_cm-1": 331, "symmetry": "E", "area_percent_of_strongest": null, "kinetic_energy_and_motion": "O 84%; stretches In–O"}, {"frequency_cm-1": 354, "symmetry": "A", "area_percent_of_strongest": null, "kinetic_energy_and_motion": "O 97%"}, {"frequency_cm-1": 393, "symmetry": "E", "area_percent_of_strongest": null, "kinetic_energy_and_motion": "O 93%; stretches In–O"}, {"frequency_cm-1": 418, "symmetry": "A", "area_percent_of_strongest": null, "kinetic_energy_and_motion": "O 91%; stretches In–O"}, {"frequency_cm-1": 467, "symmetry": "E", "area_percent_of_strongest": null, "kinetic_energy_and_motion": "O 90%; stretches In–O and Sb–O"}, {"frequency_cm-1": 511, "symmetry": "A", "area_percent_of_strongest": null, "kinetic_energy_and_motion": "O 90%; stretches Sb–O and In–O"}, {"frequency_cm-1": 529, "symmetry": "E", "area_percent_of_strongest": null, "kinetic_energy_and_motion": "O 98%; stretches In–O and Sb–O"}, {"frequency_cm-1": 608, "symmetry": "E", "area_percent_of_strongest": null, "kinetic_energy_and_motion": "O 96%; stretches In–O and Sb–O"}, {"frequency_cm-1": 645, "symmetry": "A", "area_percent_of_strongest": null, "kinetic_energy_and_motion": "O 99%; stretches In–O"}, {"frequency_cm-1": 654, "symmetry": "A", "area_percent_of_strongest": null, "kinetic_energy_and_motion": "O 99%; stretches Sb–O and In–O"}], "optical_modes_by_where_symmetry_allows_them": {"Raman and infrared": "9A + 9E"}, "mean_electronic_permittivity": 4.66}, "ground_state": {"method": "r²SCAN", "program": "dft", "energy_above_hull_meV_per_atom": 66, "magnetic_order": "none"}, "notes_on_the_results": {"notes": ["In r²SCAN the least direct gap is only 0.55 eV, under our limit of 0.7 eV, below which a response of third order depends strongly on the gap, and may not be converged. So the lines' areas are unsettled, and nothing that rests on them counts as a value.", "By the unsettled areas, the line of largest area, at 354 cm⁻¹ and of symmetry A, has an efficiency of 871 × 10⁻⁹ per cm and steradian, and 25% of the area of all the transverse lines. Together, they have 3431 × 10⁻⁹ per cm and steradian.", "In the vibration at 354 cm⁻¹, with the largest move of an atom taken as 0.1 Å, the first-order changes of length include 0.00 to +0.02 Å for Sb–O (1.99 to 2.02 Å long, and changing most at 2.02), −0.04 to +0.01 Å for In–O (2.12 to 2.26 Å long, and changing most at 2.26) and +0.08 Å for Ag–O (2.27 Å long).", "For the three strongest lines by the unsettled areas, the sites with at least 15% of the kinetic energy are: O2 (92%) in the A line at 354 cm⁻¹; Ag (78%) in the A line at 59 cm⁻¹; O1 (74%) and O2 (17%) in the A line at 418 cm⁻¹. An element's sites are numbered in the structure's order.", "With a least direct gap of only 0.55 eV in r²SCAN, the Raman strengths are rough, and in our test a gap of 1.2 eV gave ZnO the wrong strongest line. They grow fast as a gap narrows, so any error in the gap shows in them, and a laser of 2.33 eV that is near the real gap, or above it, gives other strengths, by resonance.", "Polar modes are given at their transverse frequencies, with only the Raman area that is scattered within about 15 cm⁻¹ of those. Their longitudinal and oblique waves scatter at other frequencies, up to 663 cm⁻¹, and are left out of the lines, the total and the shares."]}, "run_times": {"this_property": ["r²SCAN DFPT Γ-point phonons, permittivity and Born charges with their ground state (10 atoms, 7×7×7 k-mesh, further k-points of its own for the field's response): 3.5 min on 16 vCPUs (Intel Xeon).", "r²SCAN DFPT Raman tensors and χ⁽²⁾ with their ground state (10 atoms, 4×4×4 k-mesh, 8×8×8 k-mesh for the density and further k-points of its own for the field's response): 8.7 min on 16 vCPUs (Intel Xeon).", "Together these used 3.2 vCPU-hours."]}}